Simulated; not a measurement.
{"defect": "a vacancy of Si", "place": "4.7 Å into the Si from interface 2, Si(111) under SiO₂", "stack": "SiO₂ on Si(111)", "series": ["the Si vacancy in a stack of SiO₂ on Si(111), by its depth at interface 2, Si(111) under SiO₂"], "model": "The clean cell has 273 atoms and is 11.5 × 13.3 Å in the plane. It repeats 18 Å of Si and 12 Å of amorphous SiO₂, with no vacuum. In the plane the Si has r²SCAN's lattice constant (a = 5.444 Å). The film is one small, fully bonded network of about 2.3 g/cm³, which stands in for the glass. The channel's atoms with one, two and three bonds to O number 10, 1 and 0 at interface 1, and 10, 0 and 0 at interface 2. The cell is one of 48 networks that were annealed by switching bonds under a model of springs, with six H atoms on chosen sorts of site. The learned potential PET-MAD relaxed the lowest, and r²SCAN chose among eight for a low energy, a clean gap, a small field in the channel and a usual density. The cell was aged until 47 anneals and pushes with PET-MAD proposed nothing that r²SCAN put 0.01 eV lower. r²SCAN then relaxed its atoms and its period. A real interface has many local structures, and this is only one.", "method": "Plane-wave PAW DFT in our DFT code, with waves that fade out about a cutoff of 510 eV and end at 561, the one k-point (¼, ¼, ¼) and 0.01 eV of Gaussian smearing. The meta-GGA r²SCAN and the screened hybrid HSE06 each relaxed all the atoms, at a fixed lattice. The learned potential PET-MAD, which knows no charge, relaxed 64 starts near this site and proposed 28 forms. Rough neutral single points, and then the relaxed states' orbitals, suggested which charges could be stable with the Fermi level between about -0.2 and 1.4 eV on HSE06's scale below. No charge past ±4 was tried, nor past ±2 in a cell that differs from the clean one only by an O atom or an added H. r²SCAN relaxed the likeliest forms, and some that were built by rule, with the charge +2, +1, 0, −1, −2, −3 or −4. In each charge that it held, it also relaxed any new form among the lowest two that another learned potential found from those forms and 32 or more distortions. That search had two rounds, whose starts and forms are counted together, repeats included. The second had more and other distortions, and handed up to twice as many forms to r²SCAN. HSE06 relaxed the lowest of them and further starts, with the charge +2, +1, 0, −1, −2 or −3. Each charge's lowest state was then solved again, in every functional, with a free spin and a search for lower electronic states. A charge counts only if it stays at the defect. Its periodic images are removed by this study's own solution of Komsa and Pasquarello's model, with a Gaussian charge and a fitted dipole between layers of calculated permittivity, lined up at the far atoms. As a check, HSE06 relaxed each state again in a cell of twice the area, without that search. A layer's band edges are calculated apart, in the same functional on a k-mesh, and lined up by the potential at its inner atoms. They are the bulk material's, and lack a thin layer's confinement, though a monolayer's are those of the lone sheet. A crystal's have r²SCAN's shift from spin–orbit coupling, which nothing else has, and a glass's lie in the tails of its bands. No energy has vibrations or temperature.", "known_errors": "Against 10 measured levels of dangling bonds at Si and SiC under SiO₂, HSE06 was 0.58 eV off on average (28% of the gap). That failed our check, as it did no better between like cases than predicting no change. On Si its +1/0 levels were on average 0.31 eV too low (28%), and its 0/−1 levels 0.13 eV too high (12%). On SiC those of a C adatom over a second-layer C, which may not be the measured centre, were 2.01 eV too high (62%). Against 46 measured levels of main-group defects in bulk crystals, placed in the middle of such stacks' channels, HSE06 gave a value for 43, and was 0.13 eV off on average (7% of the gap). That missed our marks, but beat predicting no change between like cases. Against 24 measured levels of transition metals placed likewise, HSE06 was 0.18 eV off on average (13% of the gap). That passed our check. Against 9 measured levels in insulators, which are less surely assigned, HSE06 gave a value for 7, and was 0.54 eV off on average (8% of the insulator's calculated gap), mostly too low. That missed our marks, but beat predicting no change between like cases. Against 36 measured valence offsets at insulators, HSE06 was 0.73 eV off on average (36% of their size), mostly too low. That missed our marks, but beat predicting no change between like cases. HSE06's isotropic hyperfine couplings were a median of 22% from 9 measured ones. That missed our marks, but beat predicting no change between like cases. This stack's HSE06 barrier for holes from Si into amorphous SiO₂, as a mean over its interfaces, is 0.90 eV (20%) under the median of 4 laboratories' measurements. This stack's HSE06 barrier for electrons from the valence edge of Si into amorphous SiO₂, as a mean over its interfaces, is 0.34 eV (8%) under the median of 2 laboratories' measurements. A 4×4 k-mesh moved r²SCAN's formation energies of seven defects by up to 0.03 eV (about 1%) in a stack on Si that is 12 Å wide, and a Si vacancy's by 0.18 eV (about 5%) in one of 11 Å. The search for forms had one round unless the method says two, and it can miss a lower one, above all in a glass. After one round, a harder search put some charge over 0.1 eV lower in r²SCAN in 18 of 70 random defects, by 0.55 eV on average (19% of those formation energies) and up to 1.3. After two, a third round did so in 8 of 50 others, by 0.47 eV on average (23% of those formation energies) and up to 1.0. A state with fewer than two unpaired electrons had our DFT code's light search for lower electronic states, and its standard one lowered none of 180 such states. In 139 defects, VASP's r²SCAN levels on the same structures differed by 0.02 eV on average (0.8% of the first layer's HSE06 gap).", "notes": ["In r²SCAN charge +2 lies 1.22 eV lower, by its relaxation alone, once the defect has moved to a site nearby, which isn't counted here.", "In HSE06 these atoms have left their sites in the clean stack, by up to 2.1 Å: in charge +2, Si18. The energies and levels of such a charge include that rearrangement.", "In HSE06's charge +2 the defect's rebonding has left Si1 short of a bond, about 4 Å away and 0.9 Å into the Si from interface 2, Si(111) under SiO₂. A carrier on such an atom counts as staying at the defect, but the place given and the model of the images don't follow it there. ", "A cell of twice the area moves HSE06's energy of charge +2 by +0.36 eV, so the values aren't converged to better than that.", "At a level outside the gap of Si, one of the two charges would in time give its carrier to those bands. It stays at the defect here, since this thin cell's gap is wider or its own atoms hold it."], "conventions": "Edges, levels and orbitals count from each functional's own valence edge of Si, where that layer comes nearest to the defect. A formation energy has the Fermi level there, and exchanges atoms with Si. A solid element has its r²SCAN structure, a dense k-mesh, and no spin unless it's Cr, Mn, Fe, Co or Ni. Atoms keep their numbers in the clean stack. The near atoms' places count from the defect's centre, with z across the layers. Each is at its periodic image nearest that, so a bond may cross the cell's edge. An IAO charge is an atom's charge in our DFT code's intrinsic atomic orbitals. A distortion includes any shift of whole layers against each other, which so small a cell can exaggerate.", "the_site_in_the_clean_stack_in_HSE06": {"atoms": [{"atom": "Si37", "bonds_angstrom": ["Si 2.348", "Si 2.354", "Si 2.357", "Si 2.367"], "bond_angles_degrees": [105.0, 109.1, 110.1, 110.6, 110.9, 111.1], "iao_charge": 0.0}], "distances_between_its_neighbours_angstrom": [3.73, 3.85, 3.86, 3.88, 3.88, 3.89]}, "band_edges_eV": {"HSE06": {"Si": {"valence": 0.0, "conduction": 1.13}, "amorphous SiO₂": {"valence": -3.65, "conduction": 3.83}}, "HISS": {"Si": {"valence": 0.0, "conduction": 1.41}, "amorphous SiO₂": {"valence": -4.15, "conduction": 4.39}}, "TASK": {"Si": {"valence": 0.0, "conduction": 1.0}, "amorphous SiO₂": {"valence": -3.4, "conduction": 5.09}}, "r²SCAN": {"Si": {"valence": 0.0, "conduction": 0.76}, "amorphous SiO₂": {"valence": -3.06, "conduction": 3.3}}, "G₀W₀ from HSE06, in the bulk crystal, on HSE06's scale, with no like correction to the defect's levels": {"known_error": "G₀W₀'s edges aren't shown to be better than the hybrids'. It has no vertex terms or vibrations, its gap of Si is 1.41 eV, or 26% over the 1.12 measured at room temperature, and a start from r²SCAN made seven crystals' gaps 6 to 15% narrower.", "Si": {"valence": -0.55, "conduction": 0.86}}}, "lowest held charges as the Fermi level rises through the gap of Si": {"HSE06": ["0", "−1"], "HISS": ["+1", "0", "−1"], "TASK": ["0", "−1"], "r²SCAN": ["0", "−1"]}, "charge_transition_levels": [{"charges": "+2/+1", "eV": {"HSE06": -0.21, "HISS": -0.21, "TASK": -0.73, "r²SCAN": -0.53}, "against Si": {"under the valence edge": ["HSE06", "HISS", "TASK", "r²SCAN"]}, "in_HSE06": {"both_charges_can_be_the_lowest": true, "mass_weighted_distortion_angstrom_root_u": 14.0, "note": "The two charges differ in their bonds, so the distortion and any relaxation energy include that rebonding, which may have a barrier.", "from the edges of Si, eV": {"over_valence": -0.21, "under_conduction": 1.34}, "from the edges of amorphous SiO₂, eV": {"over_valence": 3.43, "under_conduction": 4.04}, "at the fixed atoms of charge +2": {"vertical_level_eV": 0.07, "relaxation_energy_eV": 0.28}, "eV in a cell of twice the area": -0.54}}, {"charges": "+1/0", "eV": {"HSE06": -0.1, "HISS": 0.19, "TASK": -0.33, "r²SCAN": -0.21}, "against Si": {"under the valence edge": ["HSE06", "TASK", "r²SCAN"], "in the gap": ["HISS"]}, "in_HSE06": {"both_charges_can_be_the_lowest": true, "mass_weighted_distortion_angstrom_root_u": 5.3, "from the edges of Si, eV": {"over_valence": -0.1, "under_conduction": 1.23}, "from the edges of amorphous SiO₂, eV": {"over_valence": 3.55, "under_conduction": 3.92}, "at the fixed atoms of charge +1": {"vertical_level_eV": 0.19, "relaxation_energy_eV": 0.29}, "eV in a cell of twice the area": -0.02}}, {"charges": "0/−1", "eV": {"HSE06": 0.86, "HISS": 1.02, "TASK": 0.73, "r²SCAN": 0.64}, "against Si": {"in the gap": ["HSE06", "HISS", "TASK", "r²SCAN"]}, "in_HSE06": {"both_charges_can_be_the_lowest": true, "mass_weighted_distortion_angstrom_root_u": 2.5, "from the edges of Si, eV": {"over_valence": 0.86, "under_conduction": 0.27}, "from the edges of amorphous SiO₂, eV": {"over_valence": 4.5, "under_conduction": 2.97}, "at the fixed atoms of charge 0": {"vertical_level_eV": 1.06, "relaxation_energy_eV": 0.2}, "at the fixed atoms of charge −1": {"vertical_level_eV": 0.68, "relaxation_energy_eV": 0.17}, "eV in a cell of twice the area": 0.81}}, {"charges": "−1/−2", "eV": {"HSE06": 1.33, "HISS": 1.68, "TASK": 1.26, "r²SCAN": 1.13}, "against Si": {"over the conduction edge": ["HSE06", "HISS", "TASK", "r²SCAN"]}, "in_HSE06": {"both_charges_can_be_the_lowest": true, "mass_weighted_distortion_angstrom_root_u": 6.4, "from the edges of Si, eV": {"over_valence": 1.33, "under_conduction": -0.21}, "from the edges of amorphous SiO₂, eV": {"over_valence": 4.98, "under_conduction": 2.49}, "at the fixed atoms of charge −1": {"vertical_level_eV": 1.52, "relaxation_energy_eV": 0.19}, "at the fixed atoms of charge −2": {"vertical_level_eV": 0.93, "relaxation_energy_eV": 0.4}, "eV in a cell of twice the area": 1.27}}], "U = E(q+1) + E(q−1) − 2E(q), in eV, by q": {"+1": {"HSE06": 0.11, "HISS": 0.39, "TASK": 0.4, "r²SCAN": 0.32}, "0": {"HSE06": 0.95, "HISS": 0.84, "TASK": 1.06, "r²SCAN": 0.85}, "−1": {"HSE06": 0.48, "HISS": 0.66, "TASK": 0.53, "r²SCAN": 0.49}}, "charge_states": [{"charge": "+2", "formation_energy_eV": {"HSE06": 3.91, "HISS": 4.13, "r²SCAN": 4.22}, "in_HSE06": {"net_spin_moment_mu_B": 0, "atoms": [{"atom": "Si30", "bonds_angstrom": {"Si39": 2.345, "Si18": 2.348, "Si38": 2.348, "Si5": 2.408}, "bond_angles_degrees": [102.9, 103.8, 106.7, 112.8, 113.9, 115.2], "iao_charge": -0.01, "iao_charge_in_the_clean_stack": -0.01}, {"atom": "Si49", "bonds_angstrom": {"Si62": 2.309, "Si61": 2.311, "Si64": 2.321}, "bond_angles_degrees": [118.1, 118.1, 118.3], "iao_charge": 0.21, "iao_charge_in_the_clean_stack": 0.0}, {"atom": "Si31", "bonds_angstrom": {"Si19": 2.355, "Si48": 2.389, "Si41": 2.406, "Si18": 2.522}, "bond_angles_degrees": [84.6, 103.9, 103.9, 114.8, 116.9, 131.2], "iao_charge": 0.02, "iao_charge_in_the_clean_stack": 0.0}, {"atom": "Si25", "bonds_angstrom": {"Si13": 2.354, "Si43": 2.384, "Si42": 2.386, "Si18": 2.52}, "bond_angles_degrees": [85.2, 103.6, 104.2, 116.3, 116.4, 129.2], "iao_charge": 0.03, "iao_charge_in_the_clean_stack": 0.0}, {"atom": "Si1", "bonds_angstrom": {"O202": 1.626, "Si19": 2.309, "Si22": 2.401}, "bond_angles_degrees": [107.4, 113.9, 119.7], "iao_charge": 0.68, "iao_charge_in_the_clean_stack": 0.59}, {"atom": "Si18", "bonds_angstrom": {"Si30": 2.348, "Si25": 2.52, "Si31": 2.522}, "bond_angles_degrees": [97.3, 120.4, 121.4], "iao_charge": -0.14, "iao_charge_in_the_clean_stack": -0.12}, {"atom": "Si2", "bonds_angstrom": {"O218": 1.627, "Si13": 2.307, "Si15": 2.414}, "bond_angles_degrees": [110.9, 112.9, 116.5], "iao_charge": 0.69, "iao_charge_in_the_clean_stack": 0.59}, {"atom": "Si5", "bonds_angstrom": {"H149": 1.479, "Si16": 2.346, "Si14": 2.352, "Si30": 2.408}, "bond_angles_degrees": [106.9, 108.4, 108.7, 110.7, 110.9, 111.2], "iao_charge": 0.1, "iao_charge_in_the_clean_stack": 0.11}], "distances_across_the_defect_angstrom": {"Si31–Si25": 3.78, "Si30–Si25": 4.23, "Si30–Si31": 4.25, "Si49–Si25": 4.44, "Si49–Si31": 4.46, "Si30–Si49": 4.75}, "new_bonds_angstrom": {"Si5–Si30": 2.41, "Si18–Si25": 2.52, "Si18–Si31": 2.52}, "broken_bonds_angstrom": {"Si1–Si18": 2.7, "Si2–Si18": 2.71, "Si5–Si18": 3.82}, "largest_move_of_a_host_atom_angstrom": {"within 5 Å": 2.09, "beyond": 1.48}, "localised_orbitals": [{"eV": 0.13, "spin": "both", "filling": 0.0, "share_on_the_near_atoms": 0.59, "largest_shares": {"Si49": 0.39}}, {"eV": 0.19, "spin": "both", "filling": 0.0, "share_on_the_near_atoms": 0.51, "largest_shares": {"Si1": 0.12, "Si2": 0.12, "Si31": 0.08, "Si25": 0.08}}], "included_correction_for_periodic_images_eV": 0.17, "near_atoms_angstrom": {"Si18": [0.52, 0.28, -1.72], "Si25": [-1.74, 1.17, -1.06], "Si31": [0.12, -2.12, -1.09], "Si49": [0.1, 0.04, 2.82], "Si30": [2.48, 1.41, -1.07], "Si43": [-3.57, 0.03, -0.05], "Si41": [-1.79, -3.2, -0.1], "Si42": [-1.78, 3.34, -0.05], "Si48": [1.99, -3.22, -0.08], "Si64": [-1.88, -1.12, 3.14], "Si62": [0.1, 2.33, 3.13], "Si61": [2.09, -1.1, 3.12], "Si39": [2.08, 3.43, 0.06], "Si38": [4.09, 0.07, 0.0], "Si13": [-2.23, 1.08, -3.36], "Si19": [-0.18, -2.45, -3.4], "Si2": [-0.13, 1.95, -3.75], "Si1": [1.67, -1.11, -3.73], "Si5": [3.59, 2.09, -3.09], "Si15": [0.08, 4.26, -3.07], "Si22": [3.74, -2.14, -3.07], "H149": [2.79, 1.74, -4.28], "O218": [0.49, 1.73, -5.24], "O202": [1.92, -0.42, -5.18], "Si16": [3.81, 4.42, -3.0], "Si14": [5.71, 1.06, -3.17]}}, "change of HSE06's formation energy in a cell of twice the area, eV": 0.36, "higher_forms_without_the_electronic_search": {"HSE06": [{"eV_higher": 0.13, "net_spin_moment_mu_B": 0}]}}, {"charge": "+1", "formation_energy_eV": {"HSE06": 3.7, "HISS": 3.92, "r²SCAN": 3.69}, "in_HSE06": {"net_spin_moment_mu_B": 1, "atoms": [{"atom": "Si30", "bonds_angstrom": {"Si18": 2.372, "Si39": 2.376, "Si38": 2.393}, "bond_angles_degrees": [94.9, 96.1, 106.9], "iao_charge": -0.02, "iao_charge_in_the_clean_stack": -0.01}, {"atom": "Si49", "bonds_angstrom": {"Si62": 2.37, "Si61": 2.372, "Si64": 2.495}, "bond_angles_degrees": [100.6, 101.1, 108.5], "iao_charge": 0.0, "iao_charge_in_the_clean_stack": 0.0}, {"atom": "Si31", "bonds_angstrom": {"Si41": 2.33, "Si19": 2.341, "Si48": 2.359}, "bond_angles_degrees": [110.5, 112.3, 113.6], "iao_charge": -0.02, "iao_charge_in_the_clean_stack": 0.0}, {"atom": "Si25", "bonds_angstrom": {"Si43": 2.314, "Si13": 2.318, "Si42": 2.326}, "bond_angles_degrees": [115.8, 116.5, 117.4], "iao_charge": 0.12, "iao_charge_in_the_clean_stack": 0.0}], "distances_across_the_defect_angstrom": {"Si30–Si49": 2.69, "Si30–Si31": 3.76, "Si49–Si31": 3.87, "Si30–Si25": 4.0, "Si49–Si25": 4.09, "Si31–Si25": 4.21}, "largest_move_of_a_host_atom_angstrom": {"within 5 Å": 0.58, "beyond": 0.58}, "hirshfeld_spins": {"Si31": 0.43, "Si25": 0.13}, "hyperfine_couplings_MHz": [{"atom": "Si31", "isotope": "Si-29", "isotropic": -196.4, "principal_values": [-303.3, -143.3, -142.5]}, {"atom": "Si25", "isotope": "Si-29", "isotropic": -34.1, "principal_values": [-64.6, -19.1, -18.7]}, {"atom": "Si30", "isotope": "Si-29", "isotropic": -52.3, "principal_values": [-58.0, -50.9, -48.1]}, {"atom": "Si49", "isotope": "Si-29", "isotropic": -21.6, "principal_values": [-26.4, -19.9, -18.5]}], "localised_orbitals": [{"eV": -0.5, "spin": "up", "filling": 1.0, "share_on_the_near_atoms": 0.57, "largest_shares": {"Si31": 0.22, "Si25": 0.07, "Si30": 0.05}}, {"eV": 0.25, "spin": "up", "filling": 0.0, "share_on_the_near_atoms": 0.61, "largest_shares": {"Si25": 0.29, "Si31": 0.08, "Si33": 0.04}}, {"eV": 0.28, "spin": "down", "filling": 0.0, "share_on_the_near_atoms": 0.68, "largest_shares": {"Si25": 0.31, "Si31": 0.09}}, {"eV": 0.83, "spin": "down", "filling": 0.0, "share_on_the_near_atoms": 0.64, "largest_shares": {"Si31": 0.32, "Si25": 0.08}}], "included_correction_for_periodic_images_eV": 0.05, "near_atoms_angstrom": {"Si30": [1.67, 0.95, -0.16], "Si49": [0.32, 0.16, 2.04], "Si31": [-0.03, -2.32, -0.91], "Si25": [-2.24, 1.26, -0.95], "Si18": [1.73, 0.99, -2.53], "Si64": [-1.7, -1.01, 2.91], "Si42": [-1.85, 3.33, 0.03], "Si39": [1.93, 3.29, 0.14], "Si48": [1.92, -3.31, -0.01], "Si38": [3.84, -0.03, 0.08], "Si62": [0.11, 2.26, 3.12], "Si61": [2.05, -1.06, 3.11], "Si41": [-1.94, -3.36, -0.05], "Si43": [-3.91, -0.03, -0.01], "Si19": [-0.04, -2.23, -3.25], "Si13": [-2.03, 1.12, -3.26], "Si1": [1.89, -1.0, -3.76]}}, "change of HSE06's formation energy in a cell of twice the area, eV": 0.03, "higher_forms_without_the_electronic_search": {"HSE06": [{"eV_higher": 0.04, "net_spin_moment_mu_B": 1, "new_bonds_angstrom": {"Si5–Si30": 2.41, "Si18–Si25": 2.53, "Si18–Si31": 2.53}, "broken_bonds_angstrom": {"Si1–Si18": 2.68, "Si2–Si18": 2.69, "Si5–Si18": 3.8}}], "r²SCAN": [{"eV_higher": 0.37, "net_spin_moment_mu_B": 1, "new_bonds_angstrom": {"Si30–Si31": 2.5, "Si30–Si49": 2.54}, "broken_bonds_angstrom": {"Si30–Si39": 3.34}}]}}, {"charge": "0", "formation_energy_eV": {"HSE06": 3.6, "HISS": 4.1, "r²SCAN": 3.47}, "in_HSE06": {"net_spin_moment_mu_B": 0, "atoms": [{"atom": "Si30", "bonds_angstrom": {"Si39": 2.37, "Si38": 2.377, "Si18": 2.379}, "bond_angles_degrees": [95.4, 96.0, 107.8], "iao_charge": 0.0, "iao_charge_in_the_clean_stack": -0.01}, {"atom": "Si49", "bonds_angstrom": {"Si61": 2.36, "Si62": 2.362, "Si64": 2.513}, "bond_angles_degrees": [99.9, 100.6, 108.9], "iao_charge": 0.01, "iao_charge_in_the_clean_stack": 0.0}, {"atom": "Si31", "bonds_angstrom": {"Si41": 2.355, "Si19": 2.361, "Si48": 2.499}, "bond_angles_degrees": [100.0, 102.5, 108.5], "iao_charge": -0.03, "iao_charge_in_the_clean_stack": 0.0}, {"atom": "Si25", "bonds_angstrom": {"Si43": 2.348, "Si13": 2.366, "Si42": 2.479}, "bond_angles_degrees": [101.6, 102.8, 108.3], "iao_charge": -0.02, "iao_charge_in_the_clean_stack": 0.0}], "distances_across_the_defect_angstrom": {"Si30–Si49": 2.67, "Si31–Si25": 3.08, "Si30–Si31": 3.59, "Si30–Si25": 3.63, "Si49–Si31": 3.66, "Si49–Si25": 3.71}, "largest_move_of_a_host_atom_angstrom": {"within 5 Å": 0.57, "beyond": 0.61}, "localised_orbitals": [{"eV": 0.99, "spin": "both", "filling": 0.0, "share_on_the_near_atoms": 0.65, "largest_shares": {"Si31": 0.18, "Si25": 0.17, "Si48": 0.06, "Si42": 0.05}}], "included_correction_for_periodic_images_eV": 0.0, "near_atoms_angstrom": {"Si30": [1.72, 0.97, -0.12], "Si49": [0.38, 0.19, 2.04], "Si31": [-0.27, -1.91, -0.89], "Si25": [-1.82, 0.76, -0.89], "Si18": [1.71, 0.99, -2.5], "Si64": [-1.67, -0.99, 2.89], "Si42": [-1.79, 3.08, -0.03], "Si48": [1.74, -3.12, -0.04], "Si39": [1.95, 3.31, 0.14], "Si41": [-1.98, -3.32, -0.08], "Si43": [-3.86, -0.03, -0.06], "Si62": [0.13, 2.27, 3.13], "Si38": [3.88, 0.0, 0.09], "Si61": [2.07, -1.04, 3.13], "Si19": [-0.1, -2.2, -3.22], "Si13": [-2.04, 1.07, -3.23], "Si1": [1.86, -1.0, -3.74]}}, "change of HSE06's formation energy in a cell of twice the area, eV": 0.11, "higher_forms_without_the_electronic_search": {"HSE06": [{"eV_higher": 0.26, "net_spin_moment_mu_B": 2}], "r²SCAN": [{"eV_higher": 0.23, "net_spin_moment_mu_B": 2}]}}, {"charge": "−1", "formation_energy_eV": {"HSE06": 4.45, "HISS": 5.13, "r²SCAN": 4.11}, "in_HSE06": {"net_spin_moment_mu_B": 1, "atoms": [{"atom": "Si30", "bonds_angstrom": {"Si18": 2.374, "Si39": 2.377, "Si38": 2.377, "Si49": 2.607}, "bond_angles_degrees": [94.9, 95.5, 104.8, 105.9, 106.6, 145.0], "iao_charge": 0.03, "iao_charge_in_the_clean_stack": -0.01}, {"atom": "Si49", "bonds_angstrom": {"Si61": 2.369, "Si62": 2.371, "Si64": 2.506, "Si30": 2.607}, "bond_angles_degrees": [99.4, 99.9, 100.1, 100.1, 108.2, 146.0], "iao_charge": 0.04, "iao_charge_in_the_clean_stack": 0.0}, {"atom": "Si31", "bonds_angstrom": {"Si41": 2.35, "Si19": 2.366, "Si48": 2.409}, "bond_angles_degrees": [102.5, 104.7, 104.9], "iao_charge": -0.16, "iao_charge_in_the_clean_stack": 0.0}, {"atom": "Si25", "bonds_angstrom": {"Si43": 2.346, "Si13": 2.363, "Si42": 2.397}, "bond_angles_degrees": [103.9, 105.2, 105.4], "iao_charge": -0.17, "iao_charge_in_the_clean_stack": 0.0}], "distances_across_the_defect_angstrom": {"Si30–Si49": 2.61, "Si31–Si25": 3.39, "Si30–Si31": 3.51, "Si30–Si25": 3.57, "Si49–Si31": 3.58, "Si49–Si25": 3.66}, "new_bonds_angstrom": {"Si30–Si49": 2.61}, "largest_move_of_a_host_atom_angstrom": {"within 5 Å": 0.6, "beyond": 0.62}, "hirshfeld_spins": {"Si31": 0.24, "Si25": 0.21, "Si48": 0.06, "Si42": 0.05}, "hyperfine_couplings_MHz": [{"atom": "Si31", "isotope": "Si-29", "isotropic": -366.8, "principal_values": [-420.8, -341.6, -337.9]}, {"atom": "Si25", "isotope": "Si-29", "isotropic": -339.4, "principal_values": [-386.9, -317.1, -314.3]}, {"atom": "Si48", "isotope": "Si-29", "isotropic": -48.3, "principal_values": [-60.5, -43.3, -41.1]}, {"atom": "Si33", "isotope": "Si-29", "isotropic": -41.0, "principal_values": [-47.8, -37.8, -37.2]}], "localised_orbitals": [{"eV": 0.0, "spin": "up", "filling": 1.0, "share_on_the_near_atoms": 0.54, "largest_shares": {"Si31": 0.13, "Si25": 0.07, "Si30": 0.06, "Si49": 0.04}}, {"eV": 0.25, "spin": "down", "filling": 1.0, "share_on_the_near_atoms": 0.67, "largest_shares": {"Si31": 0.16, "Si25": 0.15, "Si30": 0.06, "Si49": 0.04}}, {"eV": 0.75, "spin": "up", "filling": 1.0, "share_on_the_near_atoms": 0.63, "largest_shares": {"Si25": 0.18, "Si31": 0.18, "Si48": 0.05, "Si42": 0.05}}, {"eV": 1.48, "spin": "down", "filling": 0.0, "share_on_the_near_atoms": 0.63, "largest_shares": {"Si31": 0.18, "Si25": 0.15, "Si48": 0.05, "Si42": 0.04}}, {"eV": 1.68, "spin": "up", "filling": 0.0, "share_on_the_near_atoms": 0.42, "largest_shares": {"Si49": 0.12, "Si30": 0.09, "Si64": 0.07, "Si76": 0.05}}, {"eV": 1.7, "spin": "down", "filling": 0.0, "share_on_the_near_atoms": 0.41, "largest_shares": {"Si49": 0.11, "Si30": 0.08, "Si64": 0.07, "Si76": 0.05}}], "included_correction_for_periodic_images_eV": 0.06, "near_atoms_angstrom": {"Si30": [1.67, 0.95, -0.12], "Si49": [0.36, 0.18, 1.99], "Si31": [-0.11, -1.99, -0.82], "Si25": [-1.82, 0.93, -0.84], "Si18": [1.69, 0.98, -2.5], "Si64": [-1.68, -0.99, 2.87], "Si42": [-1.88, 3.19, -0.04], "Si48": [1.81, -3.24, -0.05], "Si39": [1.92, 3.3, 0.13], "Si41": [-1.9, -3.32, -0.1], "Si38": [3.84, 0.0, 0.08], "Si62": [0.11, 2.26, 3.1], "Si43": [-3.84, 0.01, -0.08], "Si61": [2.05, -1.05, 3.1], "Si19": [-0.08, -2.23, -3.17], "Si13": [-2.06, 1.1, -3.19], "Si1": [1.85, -1.01, -3.73]}}, "change of HSE06's formation energy in a cell of twice the area, eV": 0.06}, {"charge": "−2", "formation_energy_eV": {"HSE06": 5.78, "HISS": 6.81, "r²SCAN": 5.24}, "in_HSE06": {"net_spin_moment_mu_B": 0, "atoms": [{"atom": "Si30", "bonds_angstrom": {"Si39": 2.342, "Si18": 2.346, "Si38": 2.361, "Si49": 2.566}, "bond_angles_degrees": [95.8, 95.9, 104.8, 108.5, 113.5, 135.5], "iao_charge": -0.03, "iao_charge_in_the_clean_stack": -0.01}, {"atom": "Si49", "bonds_angstrom": {"Si61": 2.422, "Si62": 2.54, "Si64": 2.558, "Si30": 2.566}, "bond_angles_degrees": [89.6, 92.1, 95.2, 95.3, 100.7, 163.7], "iao_charge": 0.09, "iao_charge_in_the_clean_stack": 0.0}, {"atom": "Si31", "bonds_angstrom": {"Si41": 2.356, "Si48": 2.375, "Si19": 2.434}, "bond_angles_degrees": [98.0, 99.8, 106.1], "iao_charge": -0.09, "iao_charge_in_the_clean_stack": 0.0}, {"atom": "Si25", "bonds_angstrom": {"Si42": 2.357, "Si43": 2.359, "Si13": 2.371}, "bond_angles_degrees": [102.3, 103.1, 103.4], "iao_charge": -0.29, "iao_charge_in_the_clean_stack": 0.0}], "distances_across_the_defect_angstrom": {"Si30–Si49": 2.57, "Si49–Si31": 2.75, "Si49–Si25": 3.3, "Si31–Si25": 3.47, "Si30–Si31": 3.48, "Si30–Si25": 3.53}, "new_bonds_angstrom": {"Si30–Si49": 2.57}, "largest_move_of_a_host_atom_angstrom": {"within 5 Å": 0.83, "beyond": 0.47}, "localised_orbitals": [{"eV": 0.66, "spin": "both", "filling": 1.0, "share_on_the_near_atoms": 0.65, "largest_shares": {"Si30": 0.11, "Si25": 0.09, "Si31": 0.09, "Si64": 0.07}}, {"eV": 1.0, "spin": "both", "filling": 1.0, "share_on_the_near_atoms": 0.62, "largest_shares": {"Si25": 0.2, "Si31": 0.08, "Si49": 0.04, "Si42": 0.04}}], "included_correction_for_periodic_images_eV": 0.23, "near_atoms_angstrom": {"Si49": [0.27, -0.09, 1.58], "Si31": [-0.02, -1.96, -0.42], "Si30": [1.74, 1.04, -0.2], "Si25": [-1.75, 1.02, -0.78], "Si18": [1.78, 1.1, -2.54], "Si64": [-1.71, -1.05, 2.87], "Si19": [-0.04, -2.05, -2.85], "Si62": [0.08, 2.06, 2.92], "Si61": [1.97, -1.08, 2.99], "Si42": [-1.92, 3.26, -0.05], "Si43": [-3.79, 0.07, -0.08], "Si48": [1.89, -3.31, 0.02], "Si41": [-1.89, -3.32, -0.02], "Si38": [3.87, 0.05, 0.05], "Si39": [1.95, 3.36, 0.1], "Si13": [-2.04, 1.19, -3.12], "Si1": [1.88, -0.93, -3.66]}}, "change of HSE06's formation energy in a cell of twice the area, eV": 0.0, "higher_forms_without_the_electronic_search": {"r²SCAN": [{"eV_higher": 0.03, "net_spin_moment_mu_B": 0, "new_bonds_angstrom": {"Si5–Si30": 2.41, "Si18–Si25": 2.56, "Si18–Si31": 2.59}, "broken_bonds_angstrom": {"Si5–Si18": 3.7}}, {"eV_higher": 0.13, "net_spin_moment_mu_B": 0}]}}], "charges_tried_and_not_held": {"HSE06": {"−3": "an electron lay in the stack's own empty states, wholly or in part"}, "r²SCAN": {"−3": "an electron lay in the stack's own empty states, wholly or in part", "−4": "an electron lay in the stack's own empty states, wholly or in part"}}, "agreement_of_the_functionals": {"formation_energies_of_one_sign": "5 of 5"}, "run_times": ["r²SCAN relaxation in our DFT code, 30 runs (272 to 273 atoms): 68 to 1,304 s each on 16 vCPUs (AMD EPYC, Intel Xeon, Intel Xeon 6975P-C).", "search of the defect's forms with the learned potential PET-MAD, 2 runs (272 atoms): 346 to 466 s each on 16 vCPUs (AMD EPYC).", "r²SCAN single point with a search for lower states in our DFT code (273 atoms): 159 s on 16 vCPUs (AMD EPYC).", "r²SCAN rough single points on the proposed forms in our DFT code, 5 runs (272 atoms): 65 to 137 s each on 16 vCPUs (AMD EPYC, Intel Xeon 6975P-C).", "r²SCAN relaxation in our DFT code, 30 runs (272 to 273 atoms): 11 to 42 s each on one H100.", "relaxations with a learned potential, and not DFT, 10 runs (272 atoms): 6 to 13 s each on one shared H100.", "r²SCAN single point with a search for lower states in our DFT code, 14 runs (272 atoms): 14 to 36 s each on one H100.", "HSE06 relaxation in our DFT code (273 atoms): 340 s on 16 vCPUs (AMD EPYC).", "HSE06 single point with a search for lower states in our DFT code (273 atoms): 35 s on one H200.", "HSE06 relaxation in our DFT code, 15 runs (272 to 545 atoms): 17 to 83 s each on one H100.", "HSE06 single point with a search for lower states in our DFT code, 11 runs (272 atoms): 36 to 72 s each on one H100.", "HISS single point with a search for lower states in our DFT code, 5 runs (272 atoms): 51 to 66 s each on one H100.", "HISS single point with a search for lower states in our DFT code (273 atoms): 85 s on one H200.", "TASK single point with a search for lower states in our DFT code, 5 runs (272 atoms): 12 to 17 s each on one H100.", "TASK single point with a search for lower states in our DFT code (273 atoms): 125 s on 16 vCPUs (AMD EPYC).", "HSE06 relaxation in our DFT code (546 atoms): 43 s on one H200."]}